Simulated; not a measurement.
{"formula": "Lu4Al2O9", "space_group": "P2_1/c", "property": "effective masses", "method": {"name": "r²SCAN without spin–orbit coupling or phonons, as the bare bands' conductivity masses, averaged over each edge's carriers at 300 K", "program": "The DFT code and BoltzTraP2 26.3.1", "known_error": "We have no test on bands as narrow as its holes', whose masses depend strongly on the functional, and whose real carriers often hop as small polarons, while in our tests the electrons' masses of 12 semiconductors were 8% off HSE06's."}, "notes": ["A carrier's mass is the harmonic mean over directions.", "The distance to the next band is the least at one k-point, among the states within 0.1 eV of the edge.", "r²SCAN puts lutetium's filled 4f level too high, so it may form the valence top here or mix into it, where a real crystal's doesn't.", "The remaining notes are on the crystal's structure and ground state.", "The gap in r²SCAN is typically 20 to 30% too narrow, by our tests."], "values": {"electron_mass_mₑ": 0.43, "electron_masses_by_direction_mₑ": {"at 4° from the normal to the bc plane": 0.41, "across that direction": 0.44}, "electron_density_of_states_mass_mₑ": 0.42, "effective_density_of_conduction_states_at_300_K_per_cm3": 6.9e+18, "conduction_bottom_at": "Γ", "distance_to_the_next_conduction_band_eV": 1.11, "hole_mass_mₑ": 11, "hole_masses_by_direction_mₑ": {"at 19° from a": 6.3, "at 19° from the normal to the ab plane": 14, "along b": 21}, "hole_density_of_states_mass_mₑ": 14, "effective_density_of_valence_states_at_300_K_per_cm3": 1.3e+21, "valence_top_at": "Γ", "distance_to_the_next_valence_band_eV": 0.0}, "structure": {"cell": {"a": 7.185, "b": 10.267, "c": 11.034, "beta": 107.99}, "sites": [["Lu", "4e", 0.0216, 0.1012, 0.3037], ["Lu", "4e", 0.1598, 0.6208, 0.5816], ["Lu", "4e", 0.343, 0.1283, 0.9418], ["Lu", "4e", 0.4783, 0.6151, 0.2163], ["Al", "4e", 0.2147, 0.1728, 0.6272], ["Al", "4e", 0.3447, 0.67, 0.8895], ["O", "4e", 0.0706, 0.2333, 0.4812], ["O", "4e", 0.0781, 0.5079, 0.3924], ["O", "4e", 0.2043, 0.748, 0.2531], ["O", "4e", 0.2109, 0.0068, 0.6499], ["O", "4e", 0.2307, 0.2466, 0.2707], ["O", "4e", 0.3096, 0.5059, 0.849], ["O", "4e", 0.364, 0.7327, 0.0404], ["O", "4e", 0.4338, 0.2382, 0.6159], ["O", "4e", 0.437, 0.5071, 0.6102]], "relaxed_in": "r²SCAN", "starting_structure": "a calculated one from the Materials Project"}, "ground_state": {"method": "r²SCAN", "program": "dft", "energy_above_hull_meV_per_atom": 41, "magnetic_order": "none"}, "notes_on_the_results": {"notes": ["The interpolation failed our checks on a uniform k-mesh of 72 points, so these masses are from one of 540, with any finer points near the band edges."]}, "run_times": {"this_property": ["r²SCAN single point with band energies, 46 runs (60 atoms, 16 k-points): from 38 s (bands at 26 k-points) to 9.0 min (bands at 198 k-points) on 16 vCPUs, summing to 1.9 h.", "r²SCAN single point with band energies (60 atoms, 16 k-points, bands at 35 k-points): 3.0 min on 4 vCPUs (AMD EPYC).", "r²SCAN single point with band energies, 9 runs (60 atoms, 16 k-points): from 5 s (bands at 116 k-points) to 6 s (bands at 198 k-points) on one H100 GPU, summing to 54 s.", "BoltzTraP2, band interpolation and Boltzmann transport (60 atoms, 21 bands, 457 irreducible k-points): 16 s on 4 vCPUs (Intel Xeon).", "BoltzTraP2, band interpolation and Boltzmann transport, 2 runs (60 atoms, 21 bands): 1.7 min (1,425 irreducible k-points) and 7.5 min (5,536 irreducible k-points) on 32 vCPUs (Intel Xeon).", "Together these used 36 vCPU-hours and 54 s of an H100."]}}